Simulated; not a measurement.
{"formula": "CaInCr2O8", "space_group": "I-4m2", "property": "Bader charges", "method": {"name": "r²SCAN+U (U = 1 eV on Cr), with Bader's analysis of the density", "program": "our DFT code", "known_error": "In our tests on over 100 crystals, our DFT code's and VASP's mean charges of an element differed by 0.01 e in the median, and by about 0.3 e at most, in perchlorates, where our DFT code's match a calculation with all the electrons."}, "notes": ["Sites are numbered by element in the order of the structure's list, and are given only where an element's atoms differ by 0.05 e or more.", "A Bader charge is not an oxidation state: in a salt it's usually smaller, and in an alloy it also counts how the atoms share the space.", "Our own script averages the atoms' charges, and gives any maximum of the density on a bond between two like atoms of a non-metal or metalloid to those atoms.", "The remaining notes are on the crystal's structure and ground state.", "r²SCAN+U can choose the wrong magnetic order, or give one to a crystal that really has none."], "values": {"mean_charges_e": {"Ca": 1.63, "In": 2.04, "Cr": 2.16, "O": -1.0}, "charges_of_unlike_sites_e": {"Cr1": 2.19, "Cr2": 2.12, "O1": -0.95, "O2": -1.04}, "mean_basin_volumes_Å3": {"Ca": 10.9, "In": 11.9, "Cr": 7.2, "O": 14.7}}, "structure": {"cell": {"a": 7.122, "c": 6.114}, "sites": [["Ca", "2a", 0, 0, 0], ["In", "2c", 0, 0.5, 0.25], ["Cr", "2b", 0, 0, 0.5], ["Cr", "2d", 0, 0.5, 0.75], ["O", "8i", 0.1849, 0, 0.6613], ["O", "8i", 0.32, 0, 0.0715]], "relaxed_in": "r²SCAN+U (U = 1 eV on Cr)", "starting_structure": "a calculated one from the Alexandria database"}, "ground_state": {"method": "r²SCAN+U", "program": "our DFT code", "energy_above_hull_meV_per_atom": 101, "magnetic_order": "antiferromagnetic"}, "notes_on_the_results": {"notes": ["The remaining notes are on the crystal's structure and ground state.", "In our tests on oxides of tetravalent or pentavalent Cr, so narrow a gap in r²SCAN with a U was typically a quarter of HSE06's. So it may be several times too narrow, though the only one that we could set against measurement was too wide."]}, "run_times": {"this_property": ["Our DFT code, r²SCAN+U single point with Bader charges (24 atoms, 288 k-points, spin-polarised): 87 s on 16 vCPUs (AMD EPYC)."]}}